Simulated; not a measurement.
{"formula": "Na2CoV2O4F6·2H2O", "space_group": "P2_1/c", "property": "magnetic ground state among collinear orders", "method": {"name": "r²SCAN+U (U = 2.3 eV on Co and 1 eV on V)", "program": "dft", "known_error": "On oxides and halides with a U in our tests, it told rightly whether a magnet has a net moment or is an antiferromagnet in 158 of 184, missed measured ordered moments by 0.3 μB on average, and gave an order to 10 of 11 that really have none. Its competing phases and elements may have used any of our builds. Put on one zero, their energies agreed within 0.13 meV per atom in nine of ten, but about one magnetic run in fifty ended in another state."}, "notes": ["The moments are spins alone, and a site's is that within a sphere whose radius is about 0.4 of its atom's shortest bond.", "In our tests on oxides, the gap in r²SCAN with a U missed measured ones by 0.5 eV on average, and was about as often too wide as too narrow."], "caution": "Some of these results are doubtful; see the notes after them.", "values": {"magnetic_order": "ferromagnetic", "kind_of_order_is_decided_in_this_method": false, "net_moment_μB_per_formula_unit": 3.0, "magnetisation_T": 0.16, "site_moments_μB": {"Co": 2.61}, "list_of_orders": [{"order": "spins opposed in all of the Co–Co pairs at 5.22 Å, half at 5.75 Å and none at 8.24 Å", "energy_meV_per_magnetic_atom": -0.1}, {"order": "spins opposed in all of the Co–Co pairs at 5.22 Å, half at 5.75 Å and all at 8.24 Å", "energy_meV_per_magnetic_atom": -0.1}, {"order": "spins opposed in none of the Co–Co pairs at 5.22 Å, none at 5.75 Å and all at 8.24 Å", "energy_meV_per_magnetic_atom": 0.0}, {"order": "spins opposed in none of the Co–Co pairs at 5.22 Å, half at 5.75 Å and all at 8.24 Å", "energy_meV_per_magnetic_atom": 0.0}, {"order": "parallel spins", "energy_meV_per_magnetic_atom": 0}]}, "structure": {"cell": {"a": 8.241, "b": 5.223, "c": 10.24, "beta": 90.12}, "sites": [["Na", "4e", 0.4605, 0.0455, 0.8361], ["Co", "2a", 0, 0, 0], ["V", "4e", 0.2891, 0.5296, 0.9931], ["O", "4e", 0.048, 0.5514, 0.7017], ["O", "4e", 0.1431, 0.1754, 0.516], ["O", "4e", 0.2026, 0.6972, 0.4501], ["H", "4e", 0.0148, 0.718, 0.7361], ["H", "4e", 0.1625, 0.5379, 0.725], ["F", "4e", 0.3372, 0.0715, 0.3185], ["F", "4e", 0.3303, 0.6244, 0.1643], ["F", "4e", 0.4746, 0.2238, 0.5308]], "relaxed_in": "r²SCAN+U (U = 2.3 eV on Co and 1 eV on V)", "starting_structure": "a calculated one from the Materials Project"}, "ground_state": {"method": "r²SCAN+U", "program": "dft", "energy_above_hull_meV_per_atom": 0}, "notes_on_the_results": {"notes": ["By their coarse meshes of k-points, the list's energies can be several meV off.", "The lowest orders that were compared lie within 1 meV per magnetic atom of each other, so in this method the crystal would order only below about 10 K, if at all, unless other pairs of spins couple more strongly.", "The magnetic order is undecided, since the lowest states are too close to rank with confidence. One of them has opposed spins and no net moment, and the values are for another.", "This is the lowest state found from nine collinear starts. The list's distances and energies, per Co, are from rougher runs with fewer k-points, on the structure relaxed from parallel spins. The differences below zero are too small for those runs to tell, and the lowest had no final run. In the rougher runs, an opposed order at −0.1 meV per Co has a gap in r²SCAN+U that is 0.09 eV wider than parallel spins'. The list leaves out further states, from 0.0 up.", "The electrons with a U may settle in several states, and this is the lowest that a search found in this cell."]}}